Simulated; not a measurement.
{"formula": "Ba2HgS5", "space_group": "Pnma", "property": "the gap, split-off energies, and Rashba and valley splittings of an insulator", "method": {"name": "a study of the band edges with spin–orbit coupling, starting from the crystal as relaxed in r²SCAN+rVV10", "program": "dft", "settings": {"functional": "r2SCAN"}, "run_in": "r²SCAN with spin–orbit coupling", "as_run": ["The DFT code calculated the crystal again in r²SCAN with spin–orbit coupling, self-consistently and with no atom moved."], "in_general": "The DFT code finds the band edges self-consistently with spin–orbit coupling, on the ground state's structure. A Rashba or other linear coefficient is half the slope at which the spins' branches part, from where time reversal joins them. In r²SCAN, split-off energies lie typically 5% under the measurements in Carrier and Wei (arXiv:cond-mat/0403409). One giant Rashba splitting matches Sakano's photoemission (arXiv:1205.3005). The gaps are too narrow. The DFT code gives the levels and spins. Our own scripts take their differences and slopes, and take the crystal field out of a split-off energy by Hopfield's model."}, "notes": ["The DFT code calculated the crystal again in r²SCAN with spin–orbit coupling, self-consistently and with no atom moved.", "The crystal has an inversion, which with time reversal keeps every level twofold, so no band's spins are split."], "structure": {"cell": {"a": 12.203, "b": 8.611, "c": 8.334}, "sites": [["Ba", "8d", 0.1878, 0.0067, 0.1431], ["Hg", "4c", 0.4915, 0.25, 0.9845], ["S", "4c", 0.1771, 0.25, 0.4448], ["S", "4c", 0.3056, 0.25, 0.9097], ["S", "4c", 0.4725, 0.25, 0.4296], ["S", "8d", 0.068, 0.5499, 0.8024]], "relaxed_in": "r²SCAN+rVV10", "starting_structure": "a measured one from the Crystallography Open Database"}, "values": {"band_gap_with_spin–orbit_coupling_in_r²SCAN_in_eV": 1.93, "split-off_energy_of_the_valence_edge_in_r²SCAN_in_eV": null, "spin_splitting_at_the_valence_edge_in_r²SCAN_in_meV": 0, "linear_coefficient_of_the_valence_edge's_spin_splitting_in_r²SCAN_in_eV_Å": 0, "share_of_Rashba's_pattern_in_the_valence_edge's_spins_in_r²SCAN_in_%": 0, "share_of_the_valence_edge's_spins_on_one_axis_in_r²SCAN_in_%": null, "overall_share_of_the_valence_edge's_spins_on_one_axis_in_r²SCAN_in_%": null, "split-off_energy_of_the_conduction_edge_in_r²SCAN_in_eV": null, "spin_splitting_at_the_conduction_edge_in_r²SCAN_in_meV": 0, "linear_coefficient_of_the_conduction_edge's_spin_splitting_in_r²SCAN_in_eV_Å": 0, "share_of_Rashba's_pattern_in_the_conduction_edge's_spins_in_r²SCAN_in_%": 0, "share_of_the_conduction_edge's_spins_on_one_axis_in_r²SCAN_in_%": null, "overall_share_of_the_conduction_edge's_spins_on_one_axis_in_r²SCAN_in_%": null, "valley_splitting_of_the_valence_edge_in_r²SCAN_in_meV": 0}, "notes_on_the_results": {"notes": ["Band gap with the coupling: 1.93 eV, direct, at a point near k = (0, 0, 0.42), against 1.93 eV without it. Here k is in the reciprocal axes of the conventional cell.", "Without the coupling, neither edge is a threefold level that lies clear of the other bands, so no split-off energy is given."]}, "run_times": {"this_calculation": ["r²SCAN single point (32 atoms, 18 k-points): 36 s on 4 vCPUs (Intel Xeon).", "r²SCAN single point (32 atoms, 75 k-points): 15 s on 16 vCPUs (AMD EPYC).", "r²SCAN single point with band energies, 3 runs (32 atoms, 18 k-points): from 10 s (bands at 10 k-points) to 35 s (bands at 48 k-points) on 16 vCPUs, summing to 55 s.", "r²SCAN+SOC single point with band energies (32 atoms, 18 k-points, with a search for the band edges over many further k-points): 46 s on 16 vCPUs (AMD EPYC).", "Together these used 33 vCPU-minutes."]}}